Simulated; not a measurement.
{"formula": "Co2PdTa4S12", "space_group": "C2/m", "property": "band gap", "method": {"name": "HSE06, without phonons or spin–orbit coupling, but for the values that name the coupling", "program": "dft", "known_error": "In our tests on eight compounds of Cr, Fe, Co or Ni without moments, HSE06's gap was always wider than the measured one, by 0.5 to 2.3 eV, about as much as it lay above plain r²SCAN's."}, "notes": ["If this gap lies between the filled and the empty d levels of Co, HSE06 may overstate it, since in pyrite it sets such levels over 1 eV farther apart than GW does (Zhang and Jiang, 2021, Front. Chem. 9, 747972).", "The change that spin–orbit coupling makes to the gap is from HSE06 made self-consistent with it.", "Coordinates of k are in the reciprocal axes of the conventional cell."], "caution": "Some of these results are doubtful; see the notes after them.", "values": {"band_gap_eV": 0.25, "gap_type": "direct", "valence_top_at": "zone-boundary point k = (0, 0, 0.5)", "conduction_bottom_at": "zone-boundary point k = (0, 0, 0.5)", "least_direct_gap_eV": 0.25, "band_gap_with_spin_orbit_eV": 0.25, "least_direct_gap_with_spin_orbit_eV": 0.25}, "structure": {"cell": {"a": 12.504, "b": 3.305, "c": 18.763, "beta": 112.09}, "sites": [["Co", "4i", 0.2442, 0, 0.2867], ["Pd", "2a", 0, 0, 0], ["Ta", "4i", 0.2493, 0, 0.5903], ["Ta", "4i", 0.366, 0, 0.8478], ["S", "4i", 0.0242, 0, 0.8828], ["S", "4i", 0.1324, 0, 0.4444], ["S", "4i", 0.1974, 0, 0.0782], ["S", "4i", 0.1723, 0, 0.7559], ["S", "4i", 0.3863, 0, 0.4042], ["S", "4i", 0.3855, 0, 0.72]], "relaxed_in": "r²SCAN+rVV10", "starting_structure": "a calculated one from the Open Quantum Materials Database"}, "ground_state": {"method": "r²SCAN+rVV10", "program": "dft", "energy_above_hull_meV_per_atom": 0, "band_gap_eV": 0.0, "band_gap_with_spin_orbit_eV": 0.0, "magnetic_order": "none"}, "notes_on_the_results": {"notes": ["In so narrow a gap the coupling may have inverted the bands, which this calculation doesn't check.", "The remaining notes are on the crystal's structure and ground state.", "The ground state's bands, in r²SCAN+rVV10, touch or overlap only slightly, and that functional can close a real gap."]}, "run_times": {"this_property": ["HSE06 single point with band energies, 9 runs (19 atoms): from 19 s (15 k-points, bands at 5 k-points) to 51 s (48 k-points, bands at 7 k-points) on 16 vCPUs (AMD EPYC), summing to 5.4 min.", "HSE06 single point, 3 runs (19 atoms): from 17 s (15 k-points) to 30 s (48 k-points) on 16 vCPUs (AMD EPYC), summing to 72 s.", "HSE06+SOC single point with band energies, 3 runs (19 atoms, 40 k-points): from 4.0 min (bands at 3 k-points) to 5.0 min (bands at 5 k-points) on 32 vCPUs (AMD EPYC), summing to 14 min.", "Together these used 9.1 vCPU-hours."]}}